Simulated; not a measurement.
{"formula": "Nb3Ni2Si", "space_group": "Fd-3m", "property": "Bader charges", "method": {"name": "r²SCAN, with Bader's analysis of the density", "program": "our DFT code", "known_error": "In our tests on over 100 crystals, our DFT code's and VASP's mean charges of an element differed by 0.01 e in the median, and by about 0.3 e at most, in perchlorates, where our DFT code's match a calculation with all the electrons."}, "notes": ["A Bader charge is not an oxidation state: in a salt it's usually smaller, and in an alloy it also counts how the atoms share the space.", "Our own script averages the atoms' charges, and gives any maximum of the density on a bond between two like atoms of a non-metal or metalloid to those atoms.", "Electrons between the atoms, as in an electride, count as an atom's unless the density has a maximum there."], "values": {"mean_charges_e": {"Nb": 0.65, "Ni": -0.78, "Si": -0.39}, "mean_basin_volumes_Å3": {"Nb": 16.2, "Ni": 12.7, "Si": 13.0}}, "structure": {"origin_choice": 2, "cell": {"a": 11.153}, "sites": [["Nb", "48f", 0.4212, 0.125, 0.125], ["Ni", "32e", 0.2071, 0.2071, 0.2071], ["Si", "16c", 0, 0, 0]], "relaxed_in": "r²SCAN", "starting_structure": "a calculated one from the Materials Project"}, "ground_state": {"method": "r²SCAN", "program": "our DFT code", "energy_above_hull_meV_per_atom": 56, "magnetic_order": "none"}, "run_times": {"this_property": ["Our DFT code, r²SCAN single point with Bader charges (24 atoms, 7×7×7 k-mesh): 22 s on 16 vCPUs (AMD EPYC)."]}}